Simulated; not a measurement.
{"formula": "CaAgZnGe2", "space_group": "I-4m2", "property": "electric field gradients and quadrupole couplings", "method": {"name": "r²SCAN", "program": "dft", "known_error": "In our tests on 74 crystals, 83 quadrupole couplings of various elements lay typically 10% from the measured ones, and within 25% four times in five, though small ones can be far off."}, "notes": ["The gradients are for atoms at rest. Vzz is the tensor's principal value of largest size. A coupling is the size of eQVzz/h, for the isotope's tabulated quadrupole moment Q (Stone, IAEA, INDC(NDS)-0833, 2021)."], "caution": "Some of these results are doubtful; see the notes after them.", "values": {"sites": {"Ca": {"Vzz_1e21_V_per_m2": 0.62, "asymmetry": 0.0, "isotope": "43Ca", "quadrupole_coupling_size_MHz": 0.607, "highest_NQR_line_MHz": 0.13}, "Ag": {"Vzz_1e21_V_per_m2": -4.21, "asymmetry": 0.0}, "Zn": {"Vzz_1e21_V_per_m2": -2.45, "asymmetry": 0.0, "Vzz_axis": "along c", "isotope": "67Zn", "quadrupole_coupling_size_MHz": 7.22, "highest_NQR_line_MHz": 2.17}, "Ge": {"Vzz_1e21_V_per_m2": 4.12, "asymmetry": 0.28, "isotope": "73Ge", "quadrupole_coupling_size_MHz": 19.5, "highest_NQR_line_MHz": 3.24}}}, "structure": {"cell": {"a": 4.257, "c": 10.893}, "sites": [["Ca", "2a", 0, 0, 0], ["Ag", "2c", 0, 0.5, 0.25], ["Zn", "2d", 0, 0.5, 0.75], ["Ge", "4e", 0, 0, 0.3881]], "relaxed_in": "r²SCAN", "starting_structure": "a calculated one from the Alexandria database"}, "ground_state": {"method": "r²SCAN", "program": "dft", "energy_above_hull_meV_per_atom": 7, "magnetic_order": "none"}, "notes_on_the_results": {"notes": ["At Ca, Ag and Ge, a coarser mesh of k-points may change the gradient by up to a quarter, or by 0.04 × 10²¹ V/m² where it is small."]}, "run_times": {"this_property": ["r²SCAN single point with electric field gradients, 2 runs (5 atoms): 22 s (1,944 k-points) and 52 s (4,000 k-points) on 4 vCPUs (AMD EPYC)."]}}